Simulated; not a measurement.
{"material": "Zr₃Au on ZnO(0001)", "family": "contacts to zinc oxide and gallium oxide", "design": {"semiconductor": "ZnO", "face": "(0001)", "contact": "Zr3Au"}, "name": "Zr₃Au on ZnO(0001)", "semiconductor": "ZnO", "semiconductor_face": "(0001)", "contact": "Zr3Au", "contact_structure": "relaxed from COD 1510331", "contact_space_group": "Pm-3n", "spin": "none, so any magnetic order is left out", "terminating_element": null, "segregated_element": null, "method": "Periodic cells of alternating semiconductor and contact, each with two interfaces and its own orientation of the contact, which takes the strain. The learned potential PET-MAD chose each cell's endings and arrangement. Our DFT code then relaxed all but the semiconductor's middle in r²SCAN (PAW, 480 eV). A barrier joins r²SCAN's Fermi level to the bulk's HSE06 band edges through the electrostatic potential in that middle, with spin–orbit coupling in the valence edge. It is the named face's, and the interface energy is the mean of that face's and the opposite one's. The interface energy is against the bulk semiconductor and the strained contact, whose strain energy is the learned potential's, at the chemical potentials given, which are in the middle of any range that is left free, and against the pure element for any added atoms. That with no reservoir has each cell at the potentials that favour it least, of those that the two crystals allow. A relaxation has settled once its forces are under 0.12 eV/Å and the next step promises under 0.03 eV, or once they are under 0.35 eV/Å and two steps have gained under 0.03 eV.", "check_against_measurements": {"summary": "This method failed its comparison with measurements on such contacts. Against published electron barriers of 28 contacts on ZnO and β-Ga₂O₃, it was 0.57 eV off (root mean square), and 0.28 eV too low on average. The difference between two contacts was 0.75 eV off, which is worse than the 0.25 eV of predicting none, as it makes barriers vary with the metal far more than measured ones do. Compounds and interface energies are unchecked. That comparison came before the search was made to favour stoichiometric faces, and a rerun of most of its cases was still worse than predicting none. The calculated gaps of ZnO and β-Ga₂O₃ are only 2.50 and 4.19 eV, against a measured 3.35 (as quoted in Allen's thesis, University of Canterbury, 2008) and 4.88 (as quoted by Mock et al., Physical Review B 96, 245205, 2017), so hole barriers are probably too low. So these values are this method's, and aren't known to be a real contact's.", "properties": {}}, "notes": ["on this polar face the barrier is rough, as the potential's slope in the semiconductor's middle is followed in a straight line to the face", "every interface is clean and at 0 K; the search lets the outer 3 to 4 Å of each crystal mix, which for a reactive metal can take up most or all of the contact, as that may be only 11 Å thick", "the search is short and can miss the lowest arrangement, and the barriers have no image lowering or band bending", "the k-mesh is shifted to leave out the zone's centre, so states at a band's very edge aren't sampled; a negative barrier means that the Fermi level lies in the band, and its size is rough", "VASP supplied the band edges' small steps from the k-mesh to the true extrema, and the spin–orbit shift", "in choosing the cells, any more or less O than a stoichiometric face has was priced at whichever end of the semiconductor's range of chemical potentials favours it least", "the search could add or remove outer atoms, so the element that meets the contact needn't be the one that usually ends this face"], "caution": "Some of these results are doubtful; see the notes after them.", "electron_barrier_eV": -0.68, "hole_barrier_eV": 3.18, "hse06_band_gap_eV": 2.5, "interface_energy_J_per_m2": -4.73, "interface_energy_with_no_reservoir_J_per_m2": -2.63, "values_are": "means over the cells", "cells_without_a_result": 0, "barrier_standard_error_eV": 0.27, "barrier_standard_error_is": "from the 0.27 eV by which such a contact's cells usually scatter", "chemical_potentials_against_the_elements_eV": {"Zn": -1.64, "O": -1.64, "Zr": -0.26, "Au": -0.77}, "cells": [{"contact_face": "(210)", "contact_strains_percent": [5.2, 1.8], "area_angstrom2": 72.7, "formula": "Au11O75Zn64Zr37", "electron_barrier_eV": -0.68, "hole_barrier_eV": 3.18, "interface_energy_J_per_m2": -4.73, "rough_electron_barrier_at_the_opposite_face_eV": 0.16, "depth_of_the_deepest_atom_whose_bonding_differs_from_the_bulks_angstrom": 5.5, "k_mesh": [6, 2, 1], "largest_force_eV_per_angstrom": 0.264, "relaxation_settled": false, "thickest_mixed_layer_angstrom": 3.5, "contact_atoms": 48, "contact_atoms_over_3.6_angstrom_from_the_semiconductors": 17, "structure_from_the_learned_potential": {"lattice_angstrom": [[0.0, 5.61, 0.0], [-12.955, 0.0, 0.0], [-2.732, -3.654, 37.316]], "species": ["Zr", "Zr", "Au", "Zr", "Zr", "Zr", "Au", "O", "O", "Au", "O", "O", "Zr", "Zr", "O", "Zr", "O", "Zr", "Zr", "O", "O", "Zn", "O", "Zr", "O", "Zn", "Zn", "Zn", "Zn", "Zn", "Zn", "Zn", "O", "O", "O", "O", "O", "O", "O", "O", "Zn", "Zn", "Zn", "Zn", "Zn", "Zn", "Zn", "Zn", "O", "O", "O", "O", "O", "O", "O", "O", "Zn", "Zn", "Zn", "Zn", "Zn", "Zn", "Zn", "Zn", "O", "O", "O", "O", "O", "O", "O", "O", "Zn", "Zn", "Zn", "Zn", "Zn", "Zn", "Zn", "Zn", "O", "O", "O", "O", "O", "O", "O", "O", "Zn", "Zn", "Zn", "Zn", "Zn", "Zn", "Zn", "Zn", "O", "O", "O", "O", "O", "O", "O", "O", "Zn", "Zn", "Zn", "Zn", "Zn", "Zn", "Zn", "Zn", "O", "O", "O", "O", "O", "O", "O", "O", "Zn", "Zn", "Zn", "Zn", "Zn", "Zn", "Zn", "Zn", "Zn", "Zn", "Zn", "O", "Zn", "Zn", "Zn", "O", "O", "Zn", "Zn", "O", "O", "O", "Zr", "O", "O", "O", "O", "O", "O", "Zr", "Zr", "O", "O", "Zr", "Zr", "Zr", "Zr", "Zr", "O", "O", "O", "Au", "Zr", "Zr", "Zr", "Au", "Au", "Zr", "Zr", "Au", "Zr", "Zr", "Zr", "Zr", "Au", "Zr", "Zr", "Au", "Zr", "Zr", "Zr", "Zr", "Au", "Zr", "Zr", "Au", "Zr"], "cartesian_positions_angstrom": [[-11.698, 4.75, -16.198], [-11.661, 1.962, -16.052], [-5.019, 0.503, -15.742], [-8.678, 0.422, -15.46], [-1.586, 0.534, -15.358], [-3.741, 3.089, -14.129], [-10.094, 3.491, -14.108], [-6.034, 3.386, -13.985], [-2.022, 4.634, -13.854], [-11.556, 0.484, -13.722], [-1.973, 1.91, -13.649], [-7.766, 0.717, -13.599], [-0.369, 3.371, -13.568], [-5.834, 5.46, -13.013], [-4.417, 1.387, -13.021], [-7.744, 2.703, -12.957], [-4.145, 4.4, -12.542], [-2.761, 0.361, -12.288], [-9.308, 5.497, -12.128], [-7.497, 4.46, -11.916], [-12.754, 2.996, -11.656], [-12.682, 5.693, -11.527], [-8.906, 1.766, -11.446], [-10.762, 2.7, -11.385], [-10.009, 4.365, -10.639], [-6.001, 1.716, -10.304], [-0.796, 1.855, -10.156], [-4.527, 4.962, -10.032], [-1.867, 4.831, -9.965], [-3.31, 1.832, -9.928], [-6.881, 4.185, -9.937], [-11.083, 0.44, -9.564], [-0.069, 1.958, -8.268], [-7.958, 4.542, -8.293], [-6.48, 1.799, -8.266], [-9.862, 1.718, -8.309], [-1.582, 4.755, -8.052], [-11.308, 4.791, -8.082], [-3.267, 1.92, -7.984], [-4.781, 4.694, -8.022], [-8.198, 2.642, -7.678], [-11.336, 2.868, -7.62], [-9.51, 5.503, -7.492], [-4.959, 2.813, -7.477], [-6.456, 5.6, -7.483], [-1.625, 2.878, -7.447], [-12.936, 0.107, -7.45], [-3.216, 0.048, -7.367], [-9.669, -0.024, -5.55], [-11.328, 2.816, -5.624], [-6.496, -0.012, -5.534], [-8.128, 2.766, -5.666], [-3.233, 0.02, -5.438], [-4.902, 2.803, -5.516], [0.022, 0.037, -5.507], [-1.612, 2.832, -5.504], [-11.311, 4.67, -4.919], [0.026, 1.912, -4.891], [-8.082, 4.599, -4.903], [-9.731, 1.858, -4.927], [-4.87, 4.674, -4.89], [-6.529, 1.862, -4.905], [-1.592, 4.704, -4.876], [-3.256, 1.914, -4.886], [-11.336, 4.675, -2.929], [0.0, 1.87, -2.929], [-8.097, 4.675, -2.929], [-9.716, 1.87, -2.929], [-4.858, 4.675, -2.929], [-6.478, 1.87, -2.929], [-1.619, 4.675, -2.929], [-3.239, 1.87, -2.929], [-9.716, 0.0, -2.296], [-11.336, 2.805, -2.296], [-6.478, 0.0, -2.296], [-8.097, 2.805, -2.296], [-3.239, 0.0, -2.296], [-4.858, 2.805, -2.296], [0.0, 0.0, -2.296], [-1.619, 2.805, -2.296], [-9.716, 0.0, -0.316], [-11.336, 2.805, -0.316], [-6.478, 0.0, -0.316], [-8.097, 2.805, -0.316], [-3.239, 0.0, -0.316], [-4.858, 2.805, -0.316], [0.0, 0.0, -0.316], [-1.619, 2.805, -0.316], [-11.336, 4.675, 0.316], [0.0, 1.87, 0.316], [-8.097, 4.675, 0.316], [-9.716, 1.87, 0.316], [-4.858, 4.675, 0.316], [-6.478, 1.87, 0.316], [-1.619, 4.675, 0.316], [-3.239, 1.87, 0.316], [-11.336, 4.675, 2.296], [0.0, 1.87, 2.296], [-8.097, 4.675, 2.296], [-9.716, 1.87, 2.296], [-4.858, 4.675, 2.296], [-6.478, 1.87, 2.296], [-1.619, 4.675, 2.296], [-3.239, 1.87, 2.296], [-9.716, 0.0, 2.929], [-11.336, 2.805, 2.929], [-6.478, 0.0, 2.929], [-8.097, 2.805, 2.929], [-3.239, 0.0, 2.929], [-4.858, 2.805, 2.929], [0.0, 0.0, 2.929], [-1.619, 2.805, 2.929], [-9.721, -0.088, 4.964], [-11.372, 2.74, 4.92], [-6.459, 0.066, 4.91], [-8.087, 2.762, 4.937], [-3.21, 0.031, 4.984], [-4.863, 2.893, 4.945], [-0.015, 0.02, 4.93], [-1.635, 2.804, 4.941], [-11.414, 4.618, 5.503], [-0.057, 1.836, 5.704], [-8.032, 4.65, 5.295], [-9.739, 1.817, 5.452], [-4.851, 4.763, 5.622], [-6.438, 1.932, 5.721], [-1.573, 4.663, 5.599], [-3.27, 1.911, 5.442], [-9.767, -0.246, 7.868], [-7.928, 2.39, 7.904], [-3.334, 5.166, 7.869], [-1.541, 4.48, 7.603], [-5.824, 6.122, 7.776], [-11.575, 2.432, 7.73], [-12.858, -0.199, 8.537], [-9.757, 1.61, 7.48], [-8.761, 3.981, 8.769], [-5.504, 3.421, 7.787], [-1.156, 2.547, 8.029], [-11.397, 4.413, 7.494], [-7.196, 0.994, 9.128], [-2.933, 1.594, 8.214], [-9.225, 3.92, 10.656], [-5.186, 2.687, 10.322], [-4.718, 0.133, 10.636], [-1.269, 2.673, 10.28], [-1.827, 0.228, 10.795], [-8.197, -0.162, 11.371], [-8.069, 2.509, 11.737], [-3.252, 1.625, 10.215], [-6.523, 1.166, 10.974], [-10.812, -0.402, 11.086], [-10.839, 2.499, 11.132], [-12.878, 1.15, 11.094], [-9.662, 1.082, 12.214], [-4.756, 4.038, 11.794], [-1.671, 4.037, 11.796], [-11.583, 3.746, 12.738], [-0.05, -0.267, 12.639], [-3.318, -0.634, 13.04], [-10.477, -0.262, 13.589], [-6.516, -0.142, 13.661], [-12.194, 0.809, 14.37], [-3.885, 1.105, 14.072], [-7.075, 2.649, 14.06], [-1.34, 2.48, 13.993], [-9.906, 2.504, 14.77], [-3.892, 3.846, 14.86], [-9.16, -0.326, 15.213], [-1.364, -0.467, 15.751], [-6.424, -0.254, 16.408], [-8.203, 2.528, 17.031], [-11.607, 3.812, 16.722], [-11.211, 0.979, 17.355], [-5.295, 2.49, 16.868], [-1.6, 2.327, 16.757], [-3.867, -0.17, 17.511], [-8.856, -0.343, 18.266], [-1.144, -0.411, 18.459], [-3.394, 2.55, 19.049], [-6.326, 3.916, 19.555], [-6.359, 1.07, 19.544], [-12.841, 2.476, 19.177], [-9.678, 2.607, 19.504], [-11.661, -0.42, 20.179], [-3.914, -0.31, 20.487], [-8.95, -0.236, 21.219]]}, "structure_relaxed_in_r2scan": {"lattice_angstrom": [[0.0, 5.61, 0.0], [-12.955, 0.0, 0.0], [-2.789, -3.848, 37.554]], "species": ["Zr", "Zr", "Au", "Zr", "Zr", "Zr", "Au", "O", "O", "Au", "O", "O", "Zr", "Zr", "O", "Zr", "O", "Zr", "Zr", "O", "O", "Zn", "O", "Zr", "O", "Zn", "Zn", "Zn", "Zn", "Zn", "Zn", "Zn", "O", "O", "O", "O", "O", "O", "O", "O", "Zn", "Zn", "Zn", "Zn", "Zn", "Zn", "Zn", "Zn", "O", "O", "O", "O", "O", "O", "O", "O", "Zn", "Zn", "Zn", "Zn", "Zn", "Zn", "Zn", "Zn", "O", "O", "O", "O", "O", "O", "O", "O", "Zn", "Zn", "Zn", "Zn", "Zn", "Zn", "Zn", "Zn", "O", "O", "O", "O", "O", "O", "O", "O", "Zn", "Zn", "Zn", "Zn", "Zn", "Zn", "Zn", "Zn", "O", "O", "O", "O", "O", "O", "O", "O", "Zn", "Zn", "Zn", "Zn", "Zn", "Zn", "Zn", "Zn", "O", "O", "O", "O", "O", "O", "O", "O", "Zn", "Zn", "Zn", "Zn", "Zn", "Zn", "Zn", "Zn", "Zn", "Zn", "Zn", "O", "Zn", "Zn", "Zn", "O", "O", "Zn", "Zn", "O", "O", "O", "Zr", "O", "O", "O", "O", "O", "O", "Zr", "Zr", "O", "O", "Zr", "Zr", "Zr", "Zr", "Zr", "O", "O", "O", "Au", "Zr", "Zr", "Zr", "Au", "Au", "Zr", "Zr", "Au", "Zr", "Zr", "Zr", "Zr", "Au", "Zr", "Zr", "Au", "Zr", "Zr", "Zr", "Zr", "Au", "Zr", "Zr", "Au", "Zr"], "cartesian_positions_angstrom": [[-11.715, 4.506, -16.267], [-11.671, 1.687, -16.162], [-4.975, 0.258, -15.912], [-8.529, 0.181, -15.662], [-1.596, 0.177, -15.484], [-3.78, 2.787, -14.111], [-10.352, 3.381, -14.11], [-5.994, 3.17, -14.12], [-2.053, 4.263, -13.873], [-11.785, 0.341, -13.726], [-2.049, 1.58, -13.759], [-7.75, 0.566, -13.741], [-0.346, 3.01, -13.612], [-5.848, 5.242, -13.328], [-4.5, 1.188, -12.905], [-7.863, 2.596, -13.348], [-4.217, 4.204, -12.608], [-2.785, 0.06, -12.432], [-9.299, 5.358, -12.324], [-7.508, 4.25, -12.142], [-12.716, 3.025, -11.563], [-12.854, 5.336, -11.529], [-8.908, 1.649, -11.689], [-10.717, 2.588, -11.354], [-9.95, 4.31, -10.72], [-5.925, 1.751, -10.037], [-0.636, 1.728, -10.179], [-4.652, 4.983, -9.962], [-1.965, 4.817, -9.954], [-3.213, 1.734, -9.977], [-6.952, 4.271, -10.088], [-11.155, 0.21, -9.716], [-0.077, 1.927, -8.236], [-7.991, 4.56, -8.319], [-6.492, 1.8, -8.076], [-9.832, 1.733, -8.341], [-1.61, 4.732, -8.055], [-11.313, 4.739, -8.098], [-3.253, 1.908, -8.01], [-4.779, 4.687, -7.946], [-8.213, 2.684, -7.685], [-11.326, 2.806, -7.647], [-9.543, 5.537, -7.55], [-4.926, 2.809, -7.449], [-6.488, 5.547, -7.472], [-1.624, 2.858, -7.455], [-12.934, 0.07, -7.478], [-3.216, 0.052, -7.352], [-9.68, -0.021, -5.574], [-11.331, 2.804, -5.623], [-6.502, -0.024, -5.502], [-8.139, 2.777, -5.639], [-3.221, 0.015, -5.416], [-4.889, 2.795, -5.477], [0.025, 0.022, -5.517], [-1.606, 2.822, -5.497], [-11.305, 4.659, -4.938], [0.031, 1.895, -4.903], [-8.101, 4.608, -4.908], [-9.731, 1.852, -4.937], [-4.87, 4.674, -4.896], [-6.536, 1.861, -4.924], [-1.582, 4.691, -4.883], [-3.245, 1.907, -4.885], [-11.336, 4.675, -2.929], [0.0, 1.87, -2.929], [-8.097, 4.675, -2.929], [-9.716, 1.87, -2.929], [-4.858, 4.675, -2.929], [-6.478, 1.87, -2.929], [-1.619, 4.675, -2.929], [-3.239, 1.87, -2.929], [-9.716, 0.0, -2.296], [-11.336, 2.805, -2.296], [-6.478, 0.0, -2.296], [-8.097, 2.805, -2.296], [-3.239, 0.0, -2.296], [-4.858, 2.805, -2.296], [0.0, 0.0, -2.296], [-1.619, 2.805, -2.296], [-9.716, 0.0, -0.316], [-11.336, 2.805, -0.316], [-6.478, 0.0, -0.316], [-8.097, 2.805, -0.316], [-3.239, 0.0, -0.316], [-4.858, 2.805, -0.316], [0.0, 0.0, -0.316], [-1.619, 2.805, -0.316], [-11.336, 4.675, 0.316], [0.0, 1.87, 0.316], [-8.097, 4.675, 0.316], [-9.716, 1.87, 0.316], [-4.858, 4.675, 0.316], [-6.478, 1.87, 0.316], [-1.619, 4.675, 0.316], [-3.239, 1.87, 0.316], [-11.336, 4.675, 2.296], [0.0, 1.87, 2.296], [-8.097, 4.675, 2.296], [-9.716, 1.87, 2.296], [-4.858, 4.675, 2.296], [-6.478, 1.87, 2.296], [-1.619, 4.675, 2.296], [-3.239, 1.87, 2.296], [-9.716, 0.0, 2.929], [-11.336, 2.805, 2.929], [-6.478, 0.0, 2.929], [-8.097, 2.805, 2.929], [-3.239, 0.0, 2.929], [-4.858, 2.805, 2.929], [0.0, 0.0, 2.929], [-1.619, 2.805, 2.929], [-9.698, -0.027, 4.892], [-11.383, 2.786, 4.894], [-6.35, 0.058, 4.909], [-8.103, 2.875, 4.892], [-3.162, -0.006, 4.952], [-4.916, 2.814, 4.965], [-0.013, 0.042, 4.902], [-1.66, 2.808, 4.926], [-11.348, 4.685, 5.449], [-0.048, 1.862, 5.635], [-8.011, 4.739, 5.662], [-9.698, 1.867, 5.43], [-4.823, 4.684, 5.678], [-6.549, 1.891, 5.743], [-1.52, 4.652, 5.632], [-3.302, 1.876, 5.288], [-9.812, -0.124, 7.842], [-7.94, 2.799, 7.797], [-3.293, 5.206, 7.722], [-1.487, 4.489, 7.63], [-7.198, 5.915, 7.83], [-11.617, 2.585, 7.618], [-12.815, -0.038, 8.482], [-9.893, 1.746, 7.399], [-9.064, 4.072, 8.894], [-5.603, 4.268, 8.215], [-1.173, 2.531, 7.941], [-11.483, 4.549, 7.422], [-7.986, 1.674, 9.628], [-2.875, 1.512, 8.32], [-8.882, 3.314, 10.659], [-5.133, 2.468, 10.463], [-4.604, -0.1, 10.629], [-1.287, 2.583, 10.444], [-1.763, 0.123, 10.959], [-7.77, -0.682, 11.341], [-7.738, 1.986, 12.157], [-3.174, 1.51, 10.288], [-6.486, 0.883, 10.763], [-10.365, -1.115, 11.408], [-10.611, 1.896, 11.44], [-12.905, 1.08, 11.181], [-9.352, 0.471, 12.352], [-4.691, 3.894, 11.87], [-1.54, 3.92, 11.98], [-11.356, 3.321, 12.901], [0.216, -0.464, 12.592], [-3.203, -0.925, 13.124], [-10.46, -0.586, 13.799], [-6.431, -0.614, 13.771], [-12.201, 0.355, 14.543], [-3.731, 0.673, 14.43], [-7.058, 2.128, 14.233], [-1.047, 2.371, 14.208], [-9.863, 2.082, 14.932], [-3.822, 3.432, 14.928], [-9.097, -0.691, 15.419], [-1.326, -0.872, 15.938], [-6.349, -0.695, 16.505], [-8.167, 2.144, 17.169], [-11.647, 3.264, 16.756], [-11.245, 0.433, 17.571], [-5.18, 2.015, 16.967], [-1.622, 1.85, 16.897], [-3.788, -0.727, 17.72], [-8.802, -0.728, 18.377], [-1.048, -0.924, 18.666], [-3.421, 2.026, 19.196], [-6.321, 3.434, 19.628], [-6.359, 0.572, 19.574], [-12.858, 1.994, 19.351], [-9.721, 2.263, 19.525], [-11.666, -0.842, 20.572], [-3.933, -0.815, 20.63], [-8.932, -0.631, 21.309]]}}], "notes_on_the_results": {"notes": ["in cell 1 one or more of the contact's atoms have at least four O neighbours, as in their oxide, which the mixed layer's thickness can miss; the barrier is that of this reacted interface", "in cell 1 the two interfaces together hold much more O than the semiconductor's formula gives, as the search could add and remove atoms; a real contact with less O to draw on could have another barrier", "the relaxation of cell 1 stopped before it had settled, so those values aren't a fully relaxed interface's", "at electron barriers under 0.37 eV the Fermi level is inside r²SCAN's own conduction band, whose electrons may hold the barrier up", "in its cell the two crystals have mixed, so the interface isn't abrupt: the barrier there is that of the mixed layer found, and not of the contact's own crystal and face, and the interface energy includes the heat of that reaction, as far as this thin cell and short search let it go", "the search could add or remove atoms at the chemical potentials given, as if from a reservoir, and the interface energy includes what that gained; had the two crystals been their only source, with pure elements left over, the same cells would give −2.63 J/m², or less if those elements reacted in turn"]}, "run_times": ["structure search with the learned potential PET-MAD (187 atoms): 563 s on 16 vCPUs (Intel Xeon).", "r²SCAN relaxation in our DFT code (187 atoms): 1,127 s on 16 vCPUs (AMD EPYC).", "r²SCAN single point in our DFT code (187 atoms): 822 s on 16 vCPUs (AMD EPYC)."]}